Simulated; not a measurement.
{"formula": "Mg3Nb2O8", "space_group": "Cmce", "property": "electric field gradients and quadrupole couplings", "method": {"name": "r²SCAN", "program": "dft", "known_error": "In our tests on 74 crystals, 83 quadrupole couplings of various elements lay typically 10% from the measured ones, and within 25% four times in five, though small ones can be far off."}, "notes": ["The gradients are for atoms at rest. Vzz is the tensor's principal value of largest size. A coupling is the size of eQVzz/h, for the isotope's tabulated quadrupole moment Q (Stone, IAEA, INDC(NDS)-0833, 2021). A site's number counts its element's sites in the structure's order.", "The remaining notes are on the crystal's structure and ground state.", "In a wide-gap oxide of Ti, V, Nb, Ta, Mo or W, the gap in r²SCAN is typically 0 to 15% below the measured edge of absorption, by our tests."], "caution": "Some of these results are doubtful; see the notes after them.", "values": {"sites": {"Mg1": {"Vzz_1e21_V_per_m2": 0.7, "asymmetry": 0.09, "isotope": "25Mg", "quadrupole_coupling_size_MHz": 3.38, "highest_NQR_line_MHz": 1.01}, "Mg2": {"Vzz_1e21_V_per_m2": -0.32, "asymmetry": 0.76, "isotope": "25Mg", "quadrupole_coupling_size_MHz": 1.56, "highest_NQR_line_MHz": 0.43}, "Nb": {"Vzz_1e21_V_per_m2": -3.64, "asymmetry": 0.07, "Vzz_axis": "at 62° to its shortest bond (to O)", "isotope": "93Nb", "quadrupole_coupling_size_MHz": 28.2, "highest_NQR_line_MHz": 4.7}, "O1": {"Vzz_1e21_V_per_m2": 2.2, "asymmetry": 0.55, "isotope": "17O", "quadrupole_coupling_size_MHz": 1.36, "highest_NQR_line_MHz": 0.389}, "O2": {"Vzz_1e21_V_per_m2": 1.64, "asymmetry": 0.65, "isotope": "17O", "quadrupole_coupling_size_MHz": 1.02, "highest_NQR_line_MHz": 0.285}, "O3": {"Vzz_1e21_V_per_m2": -1.79, "asymmetry": 0.85, "isotope": "17O", "quadrupole_coupling_size_MHz": 1.11, "highest_NQR_line_MHz": 0.301}}}, "structure": {"cell": {"a": 6.124, "b": 11.861, "c": 8.574}, "sites": [["Mg", "4a", 0, 0, 0], ["Mg", "8e", 0.25, 0.1305, 0.25], ["Nb", "8f", 0, 0.1246, 0.6176], ["O", "8f", 0, 0.0011, 0.2423], ["O", "8f", 0, 0.2434, 0.2322], ["O", "16g", 0.2418, 0.1163, 0.4917]], "relaxed_in": "r²SCAN", "starting_structure": "a guess, made by putting other elements into another crystal's structure, and relaxing or resizing it with learned potentials"}, "ground_state": {"method": "r²SCAN", "program": "dft", "energy_above_hull_meV_per_atom": 46, "magnetic_order": "none"}, "notes_on_the_results": {"notes": ["Among the atoms of Nb, Vzz lies along 2 different directions.", "By Löwdin's projections, Nb's d orbitals hold 3.15 electrons, and dxy + dx²−y² − (dxz + dyz)/2 − dz² is −0.08, with z along the axis of Vzz. These counts move charge from anions to cations, so they compare only between sites with like neighbours, and to about 0.03 electron. A positive imbalance makes Vzz more positive, but uneven p orbitals, which aren't counted, often outweigh it.", "Where the asymmetry is near 1, Vzz's sign and axis say little."]}, "run_times": {"this_property": ["r²SCAN single point with electric field gradients (26 atoms, 144 k-points): 9 s on 16 vCPUs (AMD EPYC).", "r²SCAN single point (26 atoms, 144 k-points): 10 s on 16 vCPUs (AMD EPYC).", "Together these used 5.1 vCPU-minutes."]}}